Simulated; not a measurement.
{"formula": "Nb3VSe6", "space_group": "P6_322", "property": "plasma frequency and Fermi velocity", "method": {"name": "r²SCAN", "program": "The DFT code and BoltzTraP2 26.3.1", "known_error": "In our tests on 28 metals, its plasma frequencies missed the measured ones by 13% in the median and were mostly too high, most of all in the magnets Fe and FeSn, at 1.7 and 2.6 times the measured."}, "notes": ["BoltzTraP2 interpolated the bands from 135 irreducible k-points. The sums over the Fermi surface are at 300 K, without spin–orbit coupling. The plasma frequency is Drude's, unscreened. All electrons are taken to have one mean free path λ, which isn't calculated. Correlations that make electrons heavier are left out.", "These are the figures of the magnetic order that is given, and can change much with that order.", "The remaining notes are on the crystal's structure and ground state.", "Without a U, r²SCAN can turn an insulating sulfide or selenide with moments into a metal, as r²SCAN did GaV₄S₈ in our tests, though most such metals had no gap in HSE06 either.", "r²SCAN can give a metal moments that are too large, or that the real one lacks, and can choose the wrong order."], "caution": "Some of these results are doubtful; see the notes after them.", "values": {"plasma_frequency_eV": 0.66, "rms_fermi_velocity_1e5_m_per_s": 2.42, "resistivity_times_mean_free_path_1e-16_ohm_m2": 328, "lowest_plasma_frequency_eV": 0.6, "highest_plasma_frequency_eV": 0.76, "resistivity_times_mean_free_path_along_best_axis_1e-16_ohm_m2": 220, "resistivity_times_mean_free_path_along_worst_axis_1e-16_ohm_m2": 434, "spin_polarisation_of_current_percent": -16}, "structure": {"cell": {"a": 6.056, "c": 12.797}, "sites": [["Nb", "2a", 0, 0, 0], ["Nb", "4f", "1/3", "2/3", 0.5001], ["V", "2c", "1/3", "2/3", 0.25], ["Se", "12i", 0.002, 0.3327, 0.8706]], "relaxed_in": "r²SCAN", "starting_structure": "a calculated one from the Materials Project"}, "ground_state": {"method": "r²SCAN", "program": "dft", "energy_above_hull_meV_per_atom": 0, "magnetic_order": "ferromagnetic", "kind_of_order_is_decided_in_this_method": false}, "notes_on_the_results": {"notes": ["The plasma frequency is 0.60 eV in the ab plane and 0.76 along c, with a root mean square of 0.66.", "The resistivity times λ is 434 × 10⁻¹⁶ Ω m² in the ab plane and 220 along c, with a harmonic mean of 328.", "The mean plasma frequency is 0.43 eV for the majority spin and 0.50 eV for the minority spin, which add in squares. In these sums the two spins have 0.05 and 0.01 states per eV and atom, with root-mean-square velocities of 1.74 and 4.19 × 10⁵ m/s. With one relaxation time, the current's spin polarisation is 16%, in favour of the minority spin.", "In this method it has few carriers, whose number rests on a slight overlap of the bands, so these figures are only rough.", "The remaining notes are on the crystal's structure and ground state.", "The magnetic order is undecided, since the lowest states are too close to rank with confidence."]}, "run_times": {"this_property": ["r²SCAN single point with band energies, 5 runs (20 atoms, 256 k-points, spin-polarised): from 30 s (bands at 30 k-points) to 3.5 min (bands at 320 k-points) on 16 vCPUs (AMD EPYC), summing to 11 min.", "BoltzTraP2, band interpolation and Boltzmann transport, 3 runs (20 atoms, 14 bands): from 3 s (30 irreducible k-points) to 3 s (135 irreducible k-points) on 4 vCPUs (AMD EPYC), summing to 9 s.", "Together these used 2.8 vCPU-hours."]}}